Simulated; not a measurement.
{"formula": "LiSrFeF6", "space_group": "P2_1/c", "property": "refractive index and optical absorption", "method": {"name": "r²SCAN+U by independent particles, moved to HSE06's gap, without excitons, local fields, phonons or spin–orbit coupling", "program": "dft", "known_error": "We have no test on magnets, and in our tests on 54 other crystals with direct gaps over 1.2 eV, it missed the refractive index measured below the gap by 3% on average."}, "notes": ["In a magnet one shift for all transitions is crude, and those within an ion's own shell, which colour many such crystals, are missing.", "The onsets share the error of HSE06's gap. In our tests on 44 magnetic insulators of 3d metals, HSE06 missed the measured gap, mostly an edge of absorption, by 0.7 eV on average, and was usually too wide.", "Coordinates of k are in the reciprocal axes of the conventional cell.", "The remaining notes are on the crystal's structure and ground state.", "In our tests on five chlorides and bromides, the gap in r²SCAN with a U was up to 1.5 eV too narrow. We have tested no fluoride, whose gap may be several eV too narrow.", "r²SCAN+U can choose the wrong magnetic order, or give one to a crystal that really has none."], "caution": "Some of these results are doubtful; see the notes after them.", "values": {"refractive_index_at_long_wavelengths": 1.48, "electronic_permittivity": 2.19, "refractive_index_at_589_nm": 1.49, "refractive_index_at_589_nm_by_polarisation": {"at 26° from c": 1.49, "along b": 1.49, "at 29° from a": 1.5}, "birefringence_at_long_wavelengths": 0.013, "birefringence_at_589_nm": 0.014, "abbe_number": 58, "onset_of_direct_absorption_at_1_per_μm_eV": 6.24, "onset_above_band_gap_eV": 0.86, "onset_of_direct_absorption_at_10_per_μm_eV": 6.3, "direct_absorption_at_589_nm_per_μm": 0, "efficiency_of_an_ideal_solar_cell_0.5_μm_thick_by_direct_absorption_percent": 0.0}, "structure": {"cell": {"a": 5.306, "b": 8.696, "c": 10.228, "beta": 92.68}, "sites": [["Li", "4e", 0.2039, 0.0814, 0.2598], ["Sr", "4e", 0.2504, 0.7005, 0.5029], ["Fe", "4e", 0.2932, 0.0828, 0.7399], ["F", "4e", 0.0247, 0.0406, 0.8632], ["F", "4e", 0.11, 0.2331, 0.6393], ["F", "4e", 0.1293, 0.5861, 0.148], ["F", "4e", 0.3834, 0.2421, 0.3519], ["F", "4e", 0.4053, 0.5939, 0.8566], ["F", "4e", 0.5125, 0.5371, 0.363]], "relaxed_in": "r²SCAN+U (U = 2.5 eV on Fe)", "starting_structure": "a calculated one from the Materials Project"}, "ground_state": {"method": "r²SCAN+U", "program": "dft", "energy_above_hull_meV_per_atom": 0, "magnetic_order": "antiferromagnetic", "kind_of_order_is_decided_in_this_method": false}, "notes_on_the_results": {"notes": ["Every transition is moved up by 1.35 eV, which makes the least direct gap 5.38 eV, as in HSE06. That is also its band gap.", "The transition across r²SCAN+U's least direct gap, at the zone-boundary point k = (0.5, 0, −0.5), is forbidden or nearly so: its Kane energy 2|p|²/m is under 0.01 eV. No transition at that point up to 3.0 eV higher has a mean Kane energy of 1 eV.", "Direct absorption that is under 1 per μm, but can still matter in a thick piece, begins at the least direct gap of 5.38 eV.", "Some polarisation reaches 1 per μm at 5.44 eV, but from 5.63 to 6.24 eV none does, and only at 6.25 eV do they all. The first polarisation lies at 18° from c and the last at 41° from c, 58° apart. In between, the strongest absorption falls back to 0.00 per μm, at 5.90 eV.", "Up to 12 eV, the mean ε₂, smoothed by 0.1 eV, has peaks of 1.6 at 6.8 eV, 1.3 at 7.8 eV and 1.1 at 9.0 eV.", "A weaker band lies below the main absorption, and the onset at 1 per μm may be either's.", "The remaining notes are on the crystal's structure and ground state.", "The magnetic order is undecided, since the lowest states are too close to rank with confidence."]}, "run_times": {"this_property": ["HSE06 single point with band energies (36 atoms, 18 k-points, bands at 8 k-points, spin-polarised): 3.2 min on 16 vCPUs (AMD EPYC).", "r²SCAN+U single point with independent-particle optics, 2 runs (36 atoms, 90 k-points, spin-polarised): 2.6 min (1 k-point for the optics, 101 empty bands) and 61 min (143 empty bands, k·p interpolation between the k-points) on 16 vCPUs (AMD EPYC).", "Together these used 18 vCPU-hours."]}}